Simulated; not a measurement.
{"formula": "MnGeO", "space_group": "Cm", "property": "band gap", "method": {"name": "HSE06, without phonons or spin–orbit coupling", "program": "dft", "known_error": "In our tests HSE06 left no gap in two magnets that are measured to have one of about 1 eV or more."}, "notes": ["The calculation keeps the crystal's symmetry, so it could miss a gap that needs orbitals or charges to order, or atoms to pair.", "The remaining notes are on the crystal's structure and ground state.", "Without a U, r²SCAN can turn an insulating oxide or halide with moments into a metal.", "r²SCAN can give a metal moments that are too large, or that the real one lacks, and can choose the wrong order.", "r²SCAN's large moments on Mn made several metals' volumes over 5% too large in our tests."], "caution": "The crystal's structure or ground state is in some doubt; see the notes after the results.", "values": {"band_gap_eV": 0.0}, "structure": {"cell": {"a": 13.21, "b": 2.889, "c": 5.336, "beta": 114.36}, "sites": [["Mn", "2a", 0, 0, 0], ["Mn", "2a", 0.3542, 0, 0.3685], ["Ge", "2a", 0.6441, 0, 0.4902], ["Ge", "2a", 0.6831, 0, 0.0133], ["O", "2a", 0.4874, 0, 0.2545], ["O", "2a", 0.8968, 0, 0.6237]], "relaxed_in": "r²SCAN", "starting_structure": "a calculated one from the Alexandria database"}, "ground_state": {"method": "r²SCAN", "program": "dft", "energy_above_hull_meV_per_atom": 292, "band_gap_eV": 0.0, "magnetic_order": "antiferromagnetic"}, "notes_on_the_results": {"notes": ["The remaining notes are on the crystal's structure and ground state.", "Another structure of this formula, one from Alexandria in space group Imm2, lies 12 meV per atom below the crystal.", "In its magnetic order, a distortion strains the crystal by up to 0.3% and shifts atoms by up to 0.03 Å, which is averaged out in the structure that is given."]}, "run_times": {"this_property": ["HSE06 single point with band energies, 2 runs (12 atoms, 100 k-points, bands at 10 k-points, spin-polarised): 2.4 to 2.7 min each on 16 vCPUs (Intel Xeon).", "PBEsol+U single point, 2 runs (12 atoms, 18 k-points, spin-polarised): 10 to 13 s each on 4 vCPUs (Intel Xeon).", "PBEsol+U search for the lowest filling of the orbitals (12 atoms, 18 k-points, spin-polarised, light settings): 13 s on 4 vCPUs (Intel Xeon).", "Together these used 83 vCPU-minutes."]}}